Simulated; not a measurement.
{"formula": "MgFeRh", "space_group": "P4/nmm", "property": "electric field gradients and quadrupole couplings", "method": {"name": "r²SCAN", "program": "dft", "known_error": "In our tests on 74 crystals, none a known magnet or with a U, 83 quadrupole couplings lay typically 10% from the measured ones, but small ones can be far off, and in four salts with nearly degenerate d orbitals Fe's Mössbauer splittings were mostly 1.6 to 3 times too large."}, "notes": ["The gradients are for atoms at rest. Vzz is the tensor's principal value of largest size. A coupling is the size of eQVzz/h, for the isotope's tabulated quadrupole moment Q (Stone, IAEA, INDC(NDS)-0833, 2021).", "The gradients are those of the magnetic state, whose order, uneven filling of the orbitals or slight distortion can give a site a gradient or an asymmetry that the structure's symmetry forbids. Where it makes a site's atoms differ, the largest is given. An NQR line leaves out the hyperfine field of that order, which would split it.", "The remaining notes are on the crystal's structure and ground state.", "r²SCAN puts the magnetic metals Cr, Fe and Co too low in energy beside many of their compounds, so one that has been made can seem unstable, most of all where that element is among its competing phases.", "r²SCAN can give a metal moments that are too large, or that the real one lacks, and can choose the wrong order."], "caution": "Some of these results are doubtful; see the notes after them.", "structure": {"origin_choice": 2, "cell": {"a": 3.008, "c": 9.961}, "sites": [["Mg", "2c", 0.25, 0.25, 0.121], ["Fe", "2c", 0.25, 0.25, 0.426], ["Rh", "2c", 0.25, 0.25, 0.7151]], "relaxed_in": "r²SCAN", "starting_structure": "a calculated one from the Open Quantum Materials Database"}, "values": {"sites": {"Mg": {"Vzz_1e21_V_per_m2": 0.67, "asymmetry": 0.0, "Vzz_axis": "along c", "isotope": "25Mg", "quadrupole_coupling_size_MHz": 3.24, "highest_NQR_line_MHz": 0.971}, "Fe": {"Vzz_1e21_V_per_m2": 0.08, "asymmetry": 0.0}, "Rh": {"Vzz_1e21_V_per_m2": 1.56, "asymmetry": 0.0}}}, "ground_state": {"method": "r²SCAN", "program": "dft", "energy_above_hull_meV_per_atom": 39, "magnetic_order": "ferromagnetic"}, "notes_on_the_results": {"notes": ["At Fe and Rh, a coarser mesh of k-points may change the gradient by up to a quarter, or by 0.04 × 10²¹ V/m² where it is small."]}, "run_times": {"this_property": ["r²SCAN single point with electric field gradients, 2 runs (6 atoms, spin-polarised): 24 s (2,048 k-points) and 37 s (4,332 k-points) on 16 vCPUs (AMD EPYC)."]}}